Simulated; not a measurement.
{"formula": "C3H3KO3", "space_group": "P2_1/c", "property": "Seebeck coefficient against doping and temperature", "of": {"carriers": "electrons"}, "method": {"name": "Boltzmann equation at a constant relaxation time, on HSE06's bands with spin–orbit coupling, as our own script fitted them to its levels and r²SCAN's", "program": "The DFT code and BoltzTraP2 26.3.1", "known_error": "In our only tests with gaps over 1 eV in r²SCAN, on three oxides and TiCoSb, whose gaps reach 2.2 eV, it fell short of all 14 measured coefficients, typically by a third. Our checks add no k-points between the lines that a note describes, so a value can occasionally be off by several times what they show, above all where many bands cross near an edge, as in a supercell."}, "notes": ["Each mass is that of one parabolic band with as many electrons and the same conductivity or Seebeck coefficient.", "While one sign of carrier conducts, the coefficient depends on how the relaxation time changes with energy, and not on its length. The second set of values has scattering in proportion to the density of states, which in doped crystals missed measurements by more, nearly always falling short, and sometimes had the wrong sign.", "The highest power factor is sought among the dopings of 10¹⁷ to 10²¹ per cm³ that give the coefficient the carriers' own sign, and leave the Fermi level within 0.5 eV of the gap.", "Doping only moves the Fermi level in the static crystal's bands, which is crude at 10²¹ per cm³. Phonon drag and polarons are left out, and whether the crystal can be so doped or so heated isn't calculated.", "The remaining notes are on the crystal's structure and ground state.", "The gap in r²SCAN+rVV10 is typically 20 to 30% too narrow, by our tests."], "caution": "Some of these results are doubtful; see the notes after them.", "structure": {"cell": {"a": 3.891, "b": 5.828, "c": 21.342, "beta": 95.84}, "sites": [["K", "4e", 0.1712, 0.1291, 0.1934], ["H", "4e", 0.2241, 0.709, 0.0012], ["H", "4e", 0.3224, 0.5789, 0.5617], ["H", "4e", 0.342, 0.2292, 0.9678], ["C", "4e", 0.3772, 0.5738, 0.093], ["C", "4e", 0.391, 0.7463, 0.5435], ["C", "4e", 0.4012, 0.114, 0.343], ["O", "4e", 0.2009, 0.0984, 0.5855], ["O", "4e", 0.3165, 0.1825, 0.8302], ["O", "4e", 0.3326, 0.5594, 0.8095]], "relaxed_in": "r²SCAN+rVV10", "starting_structure": "a measured one from the Crystallography Open Database"}, "values": {"net_doping_per_cm3": [1e+18, 1e+19, 1e+20, 1e+21], "seebeck_coefficient_microvolt_per_K": {"300 K": [-644, -445, -247, -68], "600 K": [-711, -512, -315, -129], "900 K": [-754, -556, -358, -166]}, "seebeck_coefficient_with_scattering_by_density_of_states_microvolt_per_K": {"300 K": [-634, -436, -237, -45], "600 K": [-682, -484, -285, -85], "900 K": [-716, -517, -319, -121]}, "seebeck_coefficient_by_axis_microvolt_per_K": {"best conducting": {"300 K": [-641, -443, -245, -63], "600 K": [-700, -502, -304, -112], "900 K": [-736, -538, -339, -185]}, "second": {"300 K": [-646, -448, -250, -74], "600 K": [-722, -523, -326, -145], "900 K": [-770, -572, -374, -144]}, "third": {"300 K": [null, null, null, null], "600 K": [null, null, null, null], "900 K": [null, null, null, null]}}, "conductivity_over_relaxation_time_1e18_per_ohm_m_s": {"300 K": [0.0074, 0.074, 0.73, 6.4], "600 K": [0.0064, 0.064, 0.64, 5.6], "900 K": [0.0054, 0.054, 0.53, 4.8]}, "conductivity_over_relaxation_time_by_axis_1e18_per_ohm_m_s": {"best conducting": {"300 K": [0.012, 0.12, 1.2, 10], "600 K": [0.01, 0.1, 1.0, 8.5], "900 K": [0.0082, 0.081, 0.8, 7.3]}, "second": {"300 K": [0.0096, 0.096, 0.96, 8.6], "600 K": [0.0088, 0.088, 0.87, 8.1], "900 K": [0.0079, 0.079, 0.78, 6.8]}, "third": {"300 K": [null, null, null, null], "600 K": [null, null, null, null], "900 K": [null, null, null, null]}}, "fermi_level_above_the_conduction_band_bottom_eV": {"300 K": [-0.14, -0.08, -0.02, 0.09], "600 K": [-0.33, -0.21, -0.08, 0.07], "900 K": [-0.53, -0.35, -0.17, 0.04]}, "conductivity_mass_in_electron_masses": {"300 K": [3.8, 3.8, 3.8, 4.4], "600 K": [4.4, 4.4, 4.4, 5.0], "900 K": [5.2, 5.2, 5.3, 5.9]}, "seebeck_mass_in_electron_masses": {"300 K": [3.2, 3.2, 3.1, 2.3], "600 K": [2.7, 2.7, 2.7, 2.5], "900 K": [2.5, 2.5, 2.5, 2.4]}, "highest_power_factor_over_relaxation_time_1e10_W_per_m_K2_s": {"300 K": 5.2, "600 K": 9.8, "900 K": 13}, "doping_at_that_power_factor_per_cm3": {"300 K": 2e+20, "600 K": 6e+20, "900 K": 9e+20}, "seebeck_coefficient_at_that_power_factor_microvolt_per_K": {"300 K": -172, "600 K": -171, "900 K": -178}, "gap_of_these_bands_eV": 4.18}, "ground_state": {"method": "r²SCAN+rVV10", "program": "dft", "energy_above_hull_meV_per_atom": 174, "magnetic_order": "none"}, "notes_on_the_results": {"notes": ["The bands are r²SCAN's, corrected by a fit to HSE06's own levels at 36 k-points. Near the edges the fit misses a point that is left out of it by about 1 meV, on average.", "The bands have a gap of 4.18 eV, against a gap of 2.83 eV in r²SCAN with spin–orbit coupling.", "The sums count the calculated bands' states within 1.2 eV of the band edges, with BoltzTraP2's limit on the Fermi function's argument (fd._FD_XMAX) set to 60. For the second set, our script finds the mean squared velocity at each energy in bins of 0.005 meV, on up to eight randomly shifted k-meshes.", "BoltzTraP2 interpolated the bands from 691 k-points that symmetry leaves distinct, and misses further points near the edges by about 1 meV. The crystal's lattice planes lie up to 21.2 Å apart, so each k-point near a band edge was put on a line of 16 across the zone, at right angles to those planes. As a check, the sums were repeated with lines of half as many, and with a Fourier series that is smoother from one line to the next, each time with other random shifts. That changes the given tables of Seebeck coefficients and conductivities by 3% or less, with a coefficient's size taken as at least 86 μV/K and at most 500. Any that it changes by over 5%, or doesn't give, is null, as is an axis's coefficient wherever its conductivity is. So is any mass or power factor that rests on one, or itself changes by over 10%, or whose best doping isn't settled. The values along an axis are null wherever it conducts under 2% as well as the best, since the fit's errors of a few meV can exceed the bands' own dispersion along it.", "The values without an axis are for grains of all orientations side by side. In so low a symmetry the axes are the conductivity's principal ones, which are found anew at each doping and temperature. It can conduct under 5% as well along the third as it does at best, so the coefficient there is of little use.", "The remaining notes are on the crystal's structure and ground state.", "Its volume ends 6% smaller than in the measured structure from which it began. The calculation leaves out thermal and zero-point expansion."]}, "run_times": {"this_property": ["r²SCAN single point (40 atoms, 20 k-points): 14 s on 4 vCPUs (AMD EPYC).", "r²SCAN single point (40 atoms, 80 k-points): 12 s on 16 vCPUs (AMD EPYC).", "r²SCAN single point with band energies, 3 runs (40 atoms, 20 k-points): from 7 s (bands at 20 k-points) to 13 s (bands at 61 k-points) on 16 vCPUs (AMD EPYC), summing to 29 s.", "r²SCAN+SOC single point with band energies, 4 runs (40 atoms, 20 k-points): from 15 s (bands at 6 k-points) to 68 s (bands at 74 k-points) on 16 vCPUs (Intel Xeon), summing to 2.6 min.", "Gaussian-process model of a hybrid's correction to the bands, 3 runs: 2 s each on 4 vCPUs (AMD EPYC), summing to 6 s.", "HSE06+SOC single point with band energies, 4 runs (40 atoms, 15 k-points, light settings): from 2.5 min (bands at 6 k-points) to 3.4 min (bands at 9 k-points) on 32 vCPUs (Intel Xeon), summing to 12 min.", "r²SCAN+SOC single point with band energies, 7 runs (40 atoms, 20 k-points): from 68 s (bands at 89 k-points) to 5.0 min (bands at 90 k-points) on 16 vCPUs (Intel Xeon), summing to 17 min.", "BoltzTraP2, band interpolation and Boltzmann transport, 3 runs (40 atoms, 14 bands): from 17 s (351 irreducible k-points) to 78 s (691 irreducible k-points) on 4 vCPUs (AMD EPYC), summing to 2.7 min.", "Together these used 12 vCPU-hours."]}}